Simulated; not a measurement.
{"formula": "ZnSnP4O12", "space_group": "C2/c", "property": "orbital make-up of the electronic states", "method": {"name": "r²SCAN, with Löwdin's projections of the states", "program": "our DFT code", "known_error": "In our tests on 61 crystals, our DFT code and VASP agreed within 0.05 eV on a centre and 1 point on a share nine times in ten, but another choice of orbitals often changes a share by 10 to 60% of itself, and typically moves a centre by 0.1 eV, or by 0.3 for an early metal's d and 0.7 for a metal's p."}, "notes": ["Our DFT code projects the states on free atoms' orbitals, made orthogonal by Löwdin's method, and our own script averages over energy, so counts and shares are approximate.", "A shell's centre is the mean energy of the middle 80% of its filled states, over all its element's atoms, and its marks are the means around their 10% and 90% points. Its count includes its share of the bonds, so a formally empty shell has one too.", "In our tests against measurement (in arXiv:1505.05245 and arXiv:2007.11150), r²SCAN put the d states of Zn and Cd 1.6 to 3.2 eV too high.", "Energies are from the valence-band top, and states are counted down to −12 eV, or −17 for Zn 3d and Sn 5s. A shell may have gaps between its marks, so its centre is a mean and needn't be a level. Weight in a distant band can pull a mark far out, and the centre too.", "The shares of the highest filled and the lowest empty state are means over any states that are degenerate with them. Those within 0.3 eV can differ, since a flatter band nearby can outweigh that state.", "The rest of the states lies in shells that aren't named, such as most elements' outer s, or in no orbital, as between the atoms. Most metals' empty p shells aren't projected on, so their neighbours' counts and shares take in part of that weight.", "These states are calculated without spin–orbit coupling, which would split Sn 5p.", "The remaining notes are on the crystal's structure and ground state.", "The gap in r²SCAN is typically 20 to 30% too narrow, by our tests."], "caution": "Some of these results are doubtful; see the notes after them.", "structure": {"cell": {"a": 12.624, "b": 10.388, "c": 8.904, "beta": 126.07}, "sites": [["Zn", "4e", 0, 0.3196, 0.25], ["Sn", "4a", 0, 0, 0], ["P", "8f", 0.2253, 0.4411, 0.9774], ["P", "8f", 0.2308, 0.2496, 0.2253], ["O", "8f", 0.1099, 0.2101, 0.2112], ["O", "8f", 0.1324, 0.45, 0.4121], ["O", "8f", 0.1322, 0.0408, 0.8736], ["O", "8f", 0.1708, 0.3269, 0.0357], ["O", "8f", 0.1622, 0.1813, 0.6084], ["O", "8f", 0.2099, 0.3789, 0.7997]], "relaxed_in": "r²SCAN", "starting_structure": "a calculated one from the Alexandria database"}, "values": {"filled_shells": {"Zn 3d": {"electrons_per_atom": 9.9, "centre_eV": -5.15, "lower_mark_eV": -6.9, "upper_mark_eV": -3.3}, "Sn 5s": {"electrons_per_atom": 1.9, "centre_eV": -3.39, "lower_mark_eV": -7.7, "upper_mark_eV": -0.3}, "Sn 5p": {"electrons_per_atom": 0.8, "centre_eV": -4.99, "lower_mark_eV": -7.3, "upper_mark_eV": -2.5}, "P 3p": {"electrons_per_atom": 1.1, "centre_eV": -6.89, "lower_mark_eV": -10.9, "upper_mark_eV": -3.0}, "O 2p": {"electrons_per_atom": 4.9, "centre_eV": -4.29, "lower_mark_eV": -8.2, "upper_mark_eV": -2.0}}, "shares_within_0.3_eV_of_the_valence_band_top_percent": {"O 2p": 52, "Sn 5s": 41, "P 3p": 2, "the rest": 4}, "shares_within_0.3_eV_of_the_conduction_band_bottom_percent": {"Sn 5p": 68, "O 2p": 7, "P 3p": 1, "the rest": 23}, "shares_of_the_highest_filled_state_percent": {"O 2p": 54, "Sn 5s": 41, "P 3p": 1, "the rest": 3}, "shares_of_the_lowest_empty_state_percent": {"Sn 5p": 65, "O 2p": 6, "P 3p": 1, "the rest": 28}}, "ground_state": {"method": "r²SCAN", "program": "our DFT code", "energy_above_hull_meV_per_atom": 64, "magnetic_order": "none"}, "notes_on_the_results": {"notes": ["What a shell has below the lowest energy that is counted, as in the 2s bands of N, O and F, is left out, so its count can be short. That limit may run through a band here, so the marks and centres of P 3p may depend on it.", "The remaining notes are on the crystal's structure and ground state.", "The crystal's relaxation moved far from the starting structure."]}, "run_times": {"this_property": ["Our DFT code, r²SCAN single point with density of states (36 atoms, 4×4×4 k-mesh, 8×8×8 k-mesh for the density of states): 74 s on 16 vCPUs (AMD EPYC)."]}}